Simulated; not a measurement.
{"subject": "a clean grain boundary", "material": "Mo (bcc)", "boundary": "Σ9 (114)[1-10] symmetric tilt boundary", "method": "Plane-wave PAW DFT in our DFT code, at 0 K, without vibrations or spin–orbit coupling. The cell is a periodic bicrystal of 36 atoms, with two equivalent boundaries about 14 Å apart. r²SCAN relaxed its atoms (to 0.01 eV/Å, from a shaken start in place of the program's test for saddles) and its third vector, with the other two held at r²SCAN's bulk lattice. The boundary's energy is the bicrystal's excess over the perfect crystal, on the same k-points in the plane. The work of separation is the energy to part one boundary into two faces in the same repeat, so it has no plastic work and no larger reconstruction. The faces are as the cut leaves them, and may keep part of the boundary. r²SCAN relaxed the faces on a coarser mesh, and their energy is on the bicrystal's. The values in PBEsol and RPBE are single points on r²SCAN's structures, scaled evenly to each method's own bulk volume. The bicrystal's mesh has 160 k-points, a Gaussian smearing of 0.15 eV is extrapolated to none, and the smooth cutoff's middle is 450 eV in r²SCAN, 450 eV in PBEsol and 450 eV in RPBE. The search for lower electronic states was on for these energies.", "search": "Potentials only proposed the structures. 4,079 trials, many with annealing, varied the grains' slide and the boundary's number of atoms, in repeats of up to 4 coincidence cells. Most ran on the learned potential NEP89, and the learned potential PET-MAD ranked the best. The first two searches, which were independent, ended on the same energy. r²SCAN relaxed 6 candidates, and this is the lowest that ended soundly, or the simplest within 0.003 J/m² plus 0.7% of it. The cut is the weakest that the potential found among 17 flat and wavy ones.", "lab_check": "This sort missed its lab check, of clean boundaries in metals. The median of three of our higher-energy boundaries stood for a polycrystal. The energies were measured hot, and ours are at 0 K. Works of separation are unchecked.", "our_tests": "These are of samples from all our crystals. Of 62 boundaries searched again, about three times as long and from other seeds, 4 fell by 3 to 5% in energy and no other by over 1%. In 30, grains 1.7 times as thick changed the energy by 1.3% on average (at most 6.5%), and the excess volume by 0.03 Å (10% of its mean). Relaxing 13 again, with no symmetry and the program's own tolerances and test for saddles, left 12 within 0.5%, while one grain of the other transformed. On six, VASP's r²SCAN was within 3% of our DFT code's in the work of separation, and in the energy within 4%, or 0.003 J/m² for a twin of 0.02.", "geometry": {"relation": "The upper grain is the lower one turned by 180° about the boundary's normal.", "disorientation_deg": 38.9, "lower_grain's_directions": {"x": "[1-10]", "y": "[22-1]"}, "r²SCAN_lattice_constants_A": [3.151, 3.151, 3.151], "in_series": ["symmetric tilt about [1-10], at 38.9° (the tilt angle, which is 0° on (001))", "the misorientation of the (114) twin, on other planes through [1-10], at 0.0° (the plane's inclination to (114))"]}, "boundary_energy_J_m2": {"r²SCAN": 2.092, "PBEsol": 2.046, "RPBE": 1.856}, "work_of_separation_J_m2": {"r²SCAN": 4.62, "PBEsol": 4.9, "RPBE": 3.98}, "agreement": "The methods agree on the sign of the boundary's energy, and span 11% of r²SCAN's value. The methods agree on the sign of the work of separation, and span 20% of r²SCAN's value.", "r²SCAN_form": {"about": "A bond joins atoms within 3.8 Å. An atom is disturbed if its nearest shells, of twelve or more atoms, lie, as a root mean square, over a tenth of the shortest bond from their places in either grain. A hole's radius is the distance from its middle to the nearest nucleus. Counts are for one boundary.", "excess_volume_A3_per_A2": 0.28, "repeat_in_coincidence_cells": 1, "repeat's_area_A2": 21.1, "the_boundary's_plane_is": "no mirror or glide plane", "disturbed_atoms_per_nm2": 28.5, "net_bonds_missing_per_nm2": 14.2, "bonds_cut_in_separation_per_nm2": 52.2, "shortest_distances_A": {"bicrystal": {"Mo–Mo": 2.55}, "bulk": {"Mo–Mo": 2.73}}, "roomiest_hole's_radius_A": {"bicrystal": 2.16, "bulk": 1.76}}, "r²SCAN_sites": {"about": "The 9 most disturbed of the boundary's unlike sites, and then the bulk's.", "columns": ["element", "height_over_the_boundary_A", "in_each_repeat", "bonds", "shortest_bond_A", "mean_bond_A", "voronoi_volume_A3", "bader_charge_e"], "rows": [["Mo", 0.08, 1, 11, 2.55, 2.78, 15.1, -0.25], ["Mo", 0.3, 1, 16, 2.64, 3.13, 19.3, 0.24], ["Mo", -1.26, 1, 13, 2.64, 2.93, 16.3, -0.06], ["Mo", 1.47, 1, 13, 2.63, 2.89, 15.7, -0.07], ["Mo", -1.94, 1, 13, 2.55, 2.93, 16.7, 0.02], ["Mo", 2.09, 1, 13, 2.6, 2.9, 16.2, -0.01], ["Mo", -2.65, 1, 14, 2.67, 2.93, 16.1, 0.06], ["Mo", -3.36, 1, 13, 2.64, 2.88, 15.8, -0.03], ["Mo", 2.86, 1, 14, 2.68, 2.91, 15.7, 0.05], ["Mo", "bulk", null, 14, 2.73, 2.91, 15.6, 0.0]]}, "r²SCAN_other_forms": [{"repeat_in_coincidence_cells": 1, "boundary_energy_J_m2": 2.363, "excess_volume_A3_per_A2": 0.06}], "r²SCAN_structure": {"about": "The relaxed bicrystal, in Cartesian Å. One boundary lies at z = 13.65, and the other at about 0.", "cell": [[4.456, 0.0, 0.0], [-2.228, 4.726, 0.0], [0.0, 0.0, 27.294]], "atoms": ["Mo 1.11 3.70 0.08", "Mo 1.11 1.07 0.30", "Mo -1.11 3.19 1.47", "Mo 3.34 0.63 2.09", "Mo 1.11 2.67 2.86", "Mo 1.11 0.07 3.56", "Mo 3.34 2.13 4.35", "Mo 1.11 4.26 5.05", "Mo 1.11 1.63 5.82", "Mo -1.11 3.74 6.53", "Mo 3.34 1.10 7.33", "Mo 1.11 3.21 8.03", "Mo 1.11 0.59 8.79", "Mo -1.11 2.71 9.50", "Mo 3.34 0.05 10.29", "Mo 1.11 2.17 11.00", "Mo -1.11 4.20 11.71", "Mo 3.34 1.65 12.39", "Mo 1.11 1.03 13.73", "Mo 1.11 3.66 13.95", "Mo 3.34 1.53 15.11", "Mo -1.11 4.10 15.73", "Mo 1.11 2.06 16.51", "Mo 1.11 4.66 17.20", "Mo -1.11 2.59 18.00", "Mo 1.11 0.47 18.70", "Mo 1.11 3.10 19.46", "Mo 3.34 0.98 20.18", "Mo -1.11 3.63 20.97", "Mo 1.11 1.52 21.68", "Mo 1.11 4.14 22.43", "Mo 3.34 2.02 23.15", "Mo -1.11 4.68 23.94", "Mo 1.11 2.56 24.65", "Mo 3.34 0.53 25.36", "Mo -1.11 3.08 26.03"]}, "run_times": ["search for the boundary's low forms, on the learned potential NEP89 (in LAMMPS) and the learned potential PET-MAD, 2 runs: 633 to 815 s each on 16 vCPUs (AMD EPYC).", "r²SCAN relaxation of the bulk, in our DFT code (1 atoms): 12 s on 16 vCPUs (AMD EPYC).", "r²SCAN relaxation of one form of the boundary, with single points of it and of the perfect crystal, in our DFT code, 4 runs (36 to 102 atoms): 89 to 195 s each on 16 vCPUs (AMD EPYC).", "r²SCAN relaxation of one form of the boundary, with single points of it and of the perfect crystal, in our DFT code, 2 runs (34 atoms): 139 to 166 s each on 8 vCPUs (AMD EPYC).", "search for the boundary's lowest vacancy and self-interstitial, on the search's potentials (144 atoms): 57 s on 16 vCPUs (AMD EPYC).", "r²SCAN relaxation of the boundary's supercell, in our DFT code, 2 runs (144 atoms): 89 to 144 s each on 16 vCPUs (AMD EPYC).", "search for the weakest cut, on the learned potential PET-MAD (36 atoms): 50 s on 16 vCPUs (AMD EPYC).", "r²SCAN relaxation and single point of the cleaved cell, in our DFT code (36 atoms): 302 s on 16 vCPUs (AMD EPYC).", "r²SCAN single points of the bicrystal and the perfect crystal, in our DFT code, 2 runs (36 to 38 atoms): 189 to 199 s each on 16 vCPUs (AMD EPYC).", "PBEsol relaxation of the bulk, in our DFT code (1 atoms): 13 s on 16 vCPUs (AMD EPYC).", "PBEsol single points of the bicrystal and the perfect crystal, in our DFT code (36 atoms): 112 s on 16 vCPUs (AMD EPYC).", "PBEsol single point of the cleaved cell, in our DFT code (36 atoms): 125 s on 16 vCPUs (AMD EPYC).", "RPBE relaxation of the bulk, in our DFT code (1 atoms): 13 s on 16 vCPUs (AMD EPYC).", "RPBE single points of the bicrystal and the perfect crystal, in our DFT code (36 atoms): 108 s on 16 vCPUs (AMD EPYC).", "RPBE single point of the cleaved cell, in our DFT code (36 atoms): 137 s on 16 vCPUs (AMD EPYC)."]}